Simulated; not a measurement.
{"formula": "HfNiCuAl", "space_group": "P6_3mc", "property": "relaxed structure and formation energy", "method": {"name": "r²SCAN", "program": "dft", "known_error": "On alloys and other crystals with few anions or none in our tests, it missed measured formation enthalpies by 0.05 eV per atom and volumes by 1.5% on average. Its competing phases and elements may have used any of our builds. Put on one zero, their energies agreed within 0.13 meV per atom in nine of ten, but about one magnetic run in fifty ended in another state."}, "notes": ["A learned potential took the relaxation's first steps, and DFT finished it. No distortion of lower symmetry was looked for, except any that an order of spins or orbitals brings, so the crystal may be unstable against one.", "The values with spin–orbit coupling rest on a further run, with no atom moved. All the others leave it out.", "The hull is built from a list of measured and predicted phases of these elements, in the same method. Most of those were relaxed by a learned potential and then loosely by DFT, which in a few left the potential's cell as it was.", "In our tests the cohesive energies of 22 transition metals missed by 0.4 eV per atom on average, and a compound carries its elements' errors in proportion.", "The states at the Fermi level are averaged over about 0.1 eV.", "The formation energy is relative to hcp Hf, ferromagnetic fcc Ni, fcc Cu and fcc Al."], "values": {"formation_energy_eV_per_atom": -0.514, "energy_above_hull_meV_per_atom": 10, "cohesive_energy_eV_per_atom": 5.14, "band_gap_eV": 0.0, "states_at_fermi_level_per_eV_per_atom": 0.6, "unenhanced_sommerfeld_coefficient_mJ_per_K2_per_mol_of_atoms": 1.41, "density_g_per_cm3": 9.33, "volume_Å3_per_atom": 14.58, "magnetic_order": "none", "formation_energy_with_spin_orbit_eV_per_atom": -0.515, "band_gap_with_spin_orbit_eV": 0.0, "states_at_fermi_level_with_spin_orbit_per_eV_per_atom": 0.59, "dimensions_of_bonding": 3, "is_polar": true, "nearest_neighbours_Å": {"Ni–Al": 2.45, "Cu–Al": 2.51, "Hf–Cu": 2.65}, "neighbours": {"Hf": "4 Cu (1 at 2.65 and 3 at 2.72 Å), 4 Ni (1 at 2.66 and 3 at 2.71 Å) and 6 Al (3 at 3.02 and 3 at 3.17 Å)", "Ni": "3 Al at 2.45 Å, 4 Cu (1 at 2.61 and 3 at 2.73 Å) and 4 Hf (1 at 2.66 and 3 at 2.71 Å)", "Cu": "3 Al at 2.51 Å, 4 Ni (1 at 2.61 and 3 at 2.73 Å) and 4 Hf (1 at 2.65 and 3 at 2.72 Å)", "Al": "3 Ni at 2.45 Å, 3 Cu at 2.51 Å and 6 Hf (3 at 3.02 and 3 at 3.17 Å)"}, "shortest_distances_of_other_pairs_Å": {"Al–Al": 3.96}, "lowest_mixture_of_other_formulas": [{"formula": "Hf2Ni3CuAl2", "space_group": "P3m1", "share_of_atoms": 0.528, "formation_energy_eV_per_atom": -0.591, "structure_is_from": "OQMD"}, {"formula": "Hf6Cu16Al7", "space_group": "Fm-3m", "share_of_atoms": 0.274, "formation_energy_eV_per_atom": -0.364, "structure_is_by_analogy": true}, {"formula": "HfNiAl", "space_group": "P-62m", "share_of_atoms": 0.156, "formation_energy_eV_per_atom": -0.674, "structure_is_from": "the Materials Project"}, {"formula": "Hf2Cu7", "space_group": "C2/m", "share_of_atoms": 0.043, "formation_energy_eV_per_atom": -0.168, "structure_is_by_analogy": true}], "energy_above_that_mixture_meV_per_atom": 10}, "structure": {"cell": {"a": 4.124, "c": 7.917}, "sites": [["Hf", "2b", "1/3", "2/3", 0], ["Ni", "2b", "1/3", "2/3", 0.3354], ["Cu", "2b", "1/3", "2/3", 0.6656], ["Al", "2a", 0, 0, 0.2645]], "relaxed_in": "r²SCAN", "before_relaxation": {"source": "a calculated one from the Open Quantum Materials Database", "space_group": "P6_3mc", "cell": {"a": 4.155, "c": 7.939}, "sites": [["Hf", "2b", "1/3", "2/3", 0], ["Ni", "2b", "1/3", "2/3", 0.3354], ["Cu", "2b", "1/3", "2/3", 0.6646], ["Al", "2a", 0, 0, 0.2636]]}}, "notes_on_the_results": {"notes": ["Another structure of this formula, one from Alexandria in space group F-43m, lies 2 meV per atom above the crystal, which counts as a tie, and its volume is about 3% smaller.", "No lower state came from starting with parallel or opposed spins. The first, coarse run had moments, which died in the relaxation."]}, "run_times": {"relaxation_and_ground_state": ["The learned potential PET-OMat, first guess at the structure, which DFT may not use (8 atoms): 10 s on 4 vCPUs (Intel Xeon).", "r²SCAN single point, 9 runs (8 atoms): from 14 s (405 k-points, light settings) to 54 s (405 k-points, spin-polarised, light settings) on 4 vCPUs (Intel Xeon), summing to 4.3 min.", "r²SCAN single point, 3 runs (16 atoms, spin-polarised, light settings): from 29 s (243 k-points) to 52 s (250 k-points) on 16 vCPUs (Intel Xeon), summing to 2.1 min.", "r²SCAN relaxation, 2 runs (8 atoms, 405 k-points, spin-polarised, 5 steps): 30 to 37 s each on 16 vCPUs (Intel Xeon).", "r²SCAN single point with band energies (8 atoms, 500 k-points, bands at 168 k-points): 47 s on 4 vCPUs (Intel Xeon).", "r²SCAN single point with density of states (8 atoms, 196 k-points, 1,568-point k-mesh for the density of states): 40 s on 4 vCPUs (Intel Xeon).", "r²SCAN+SOC single point with density of states (8 atoms, 196 k-points, 1,568-point k-mesh for the density of states): 39 s on 16 vCPUs (Intel Xeon).", "Together these used 86 vCPU-minutes."]}}